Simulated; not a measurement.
{"formula": "K2UNp2Te6", "space_group": "C2/m", "property": "magnetic ground state among collinear orders", "method": {"name": "r²SCAN+rVV10", "program": "dft", "known_error": "On compounds of Ce, Yb and the actinides in our tests, it told rightly whether a magnet has a net moment or is an antiferromagnet in 29 of 41, and gave moments to 30 of 43 that have no magnetic order."}, "notes": ["The moments are spins alone, and a site's is that within a sphere whose radius is about 0.4 of its atom's shortest bond.", "A label such as Te1 counts that element's sites, in the structure's order.", "The values with spin–orbit coupling rest on a further run, with no atom moved and the spins started along c. All the others leave it out. A small change in an actinide's spin doesn't show that the coupling matters little.", "The polarisation is averaged over about 0.1 eV.", "A partly filled 5f shell has several states in r²SCAN, and a calculation can end in one that is up to 0.1 eV per atom above the lowest, with another gap and another ranking of the magnetic orders. In our tests, r²SCAN's volumes for metals with moments on uranium, plutonium or americium ran from 6% too small to 15% too large.", "The moments on uranium and neptunium are the spins alone, without the orbital moment, which opposes the spin and is usually as large or larger. The real moments on uranium and neptunium, and their order, may be quite different, and in many such metals they vanish.", "r²SCAN+rVV10 can give a metal moments that are too large, or that the real one lacks, and can choose the wrong order."], "caution": "Some of these results are doubtful; see the notes after them.", "values": {"magnetic_order": "ferromagnetic", "kind_of_order_is_decided_in_this_method": false, "net_moment_μB_per_formula_unit": 10.0, "magnetisation_T": 0.27, "site_moments_μB": {"U": 2.31, "Np": 3.77, "Te1": -0.07, "Te2": -0.08}, "spin_polarisation_at_fermi_level_percent": 100, "whole_band_gap_of_the_insulating_spin_eV": 2.28, "with_spin_orbit": {"sizes_of_spin_moments_μB": {"U": 2.18, "Np": 3.63}, "net_spin_moment_μB_per_formula_unit": 9.67}, "without_it_on_the_same_k_points": {"sizes_of_spin_moments_μB": {"U": 2.32, "Np": 3.77}, "net_spin_moment_μB_per_formula_unit": 10.0}, "list_of_orders_from_another_structure_or_filling": [{"order": "spins opposed in all of the Np–Np pairs at 4.46 Å, 1/3 of the Np–U pairs at 4.49 Å and half at 8.58 Å", "energy_meV_per_magnetic_atom": -98}, {"order": "spins opposed in none of the Np–Np pairs at 4.46 Å, 2/3 of the Np–U pairs at 4.49 Å and all at 8.58 Å", "energy_meV_per_magnetic_atom": -87}, {"order": "spins opposed in none of the Np–Np pairs at 4.46 Å, 2/3 of the Np–U pairs at 4.49 Å and none at 8.58 Å", "energy_meV_per_magnetic_atom": -79}, {"order": "Np opposed to U (spins opposed in none of the Np–Np pairs at 4.46 Å, all of the Np–U pairs at 4.49 Å and all at 8.58 Å)", "energy_meV_per_magnetic_atom": -43}, {"order": "parallel spins", "energy_meV_per_magnetic_atom": 0}]}, "structure": {"cell": {"a": 7.837, "b": 13.42, "c": 8.564, "beta": 107.78}, "sites": [["K", "4g", 0, 0.169, 0], ["U", "2c", 0, 0, 0.5], ["Np", "4h", 0, 0.3336, 0.5], ["Te", "4i", 0.2584, 0, 0.2859], ["Te", "8j", 0.2369, 0.1623, 0.7135]], "relaxed_in": "r²SCAN+rVV10", "starting_structure": "a calculated one from the Alexandria database"}, "ground_state": {"method": "r²SCAN+rVV10", "program": "dft", "energy_above_hull_meV_per_atom": null}, "notes_on_the_results": {"notes": ["By their coarse meshes of k-points, the list's energies can be several meV off.", "The magnetic order is undecided, since an order that lay near or below parallel spins in rougher runs has no final run on this structure. The values are for the lowest that has one.", "This is the lowest state found from 12 collinear starts. The list's distances and energies, per U or Np atom, are from rougher runs with fewer k-points, on the structure to which parallel spins first relaxed. With the two compared states relaxed and with the full k-points, the best other state lies 15.1 meV per U or Np atom higher. The gap depends on the magnetic order: on the k-points of the final runs in r²SCAN+rVV10, an order with opposed spins at +15.1 meV per U or Np atom has a gap of about 0.4 eV, where the given order has none. The list leaves out further states, from −72 up.", "Parallel spins gain 121 meV per U or Np atom in another structure, to which an opposed order led. Much of that gain may come from another filling of the f orbitals, and not from the atoms' moves.", "Another order, which lay 50 meV per U or Np atom below parallel spins in the rougher runs, has no final run on this state's structure. So their lead may be smaller.", "The list is from before parallel spins gained 121 meV per U or Np atom, so its differences hold much of that gain, and aren't couplings of the spins.", "It is a half-metal, with its gap in the minority spin. DFT can miss strong correlation in the 5f bands of uranium and neptunium, so the real states at the Fermi level may be quite different.", "The ground state's bands, in r²SCAN+rVV10, touch or overlap only slightly, and that functional can close a real gap."]}}